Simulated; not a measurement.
{"formula": "Ta2Ni3S8", "space_group": "Pbam", "property": "point defect", "of": {"defect": "interstitial S"}, "method": {"name": "HSE06 supercell at one k-point, with the atoms held where r²SCAN left them after a search in PBEsol, and corrected for its size", "program": "VASP 6.6.1, with our DFT code for the band gap and the permittivities, and pydefect 0.10.1 for the correction"}, "notes": ["Charges from +2 to −2 were calculated, in a supercell of 78 atoms whose images lie 10.0 Å apart. There, at one mean-value k-point, away from Γ, VASP relaxed 17 defect structures with PBEsol, and then, with r²SCAN, the best at each charge that the defect held. A relaxation stops, often at its first step in the second functional, once it is predicted to gain under 4 meV more in the first or 8 meV in the second, and that gain is counted. One that runs out of steps may have up to 50 meV left. The size correction (after Kumagai and Oba) uses a static permittivity of 12.1 to 17.7 by axis.", "VASP then ran HSE06 on three of the defect's structures and on the perfect cell, with the atoms held. Those are the states that were stable in r²SCAN or might become so, and the hybrid hasn't tested any other charge. The valence-band top is the perfect cell's highest level, moved by r²SCAN's step from its k-point to the true top, and the gap of 1.1 eV is HSE06's by our DFT code. These values leave out spin–orbit coupling, which hardly changes the ground state's gap.", "Only its likeliest places were calculated, so a lower one may have been missed. Only the nearest neighbours are listed, so longer bonds may be left out."], "caution": "Some of these results are doubtful; see the notes after them.", "values": {"host_band_gap_eV": 1.09, "stable_charges": [2, 0], "transition_levels": [{"charges": "+2/0", "above_valence_band_eV": 0.39, "below_conduction_band_eV": 0.7}]}, "structure": {"cell": {"a": 10.36, "b": 14.264, "c": 3.327}, "sites": [["Ni", "2a", 0, 0, 0], ["Ni", "4g", 0.1484, 0.2681, 0], ["Ta", "4h", 0.1888, 0.8742, 0.5], ["S", "4g", 0.015, 0.8455, 0], ["S", "4g", 0.2122, -0.0002, 0], ["S", "4h", 0.0788, 0.3604, 0.5], ["S", "4h", 0.2321, 0.7086, 0.5]], "relaxed_in": "r²SCAN", "starting_structure": "a measured one from the Crystallography Open Database"}, "ground_state": {"method": "r²SCAN", "program": "our DFT code", "energy_above_hull_meV_per_atom": 0, "magnetic_order": "none"}, "notes_on_the_results": {"notes": ["As the Fermi level rises through the gap, the defect's charge goes from +2 to 0. (+2/0) lies 0.39 eV above the valence-band top and 0.70 eV below the conduction-band bottom. It takes more than one electron at once (negative U), and there the charge +1 lies 0.19 eV higher. No negative state was found to be stable in the gap.", "Counting from the valence-band top, the study from r²SCAN's energies, in the same gap, has (+2/0) at 0.46 eV.", "At a charge of 0, it has 1 S at 2.00 Å and 1 Ni at 2.17 Å, and one S atom has moved 0.9 Å away from it. At a charge of +2, it has 2 S at 2.00 to 2.20 Å.", "At a charge of +2, HSE06 leaves a force of 0.9 eV/Å, net of any in the perfect cell, on an atom, so that state might gain up to some tenths of an eV by relaxing.", "The remaining notes are on the crystal's structure and ground state.", "At its size, the gap in r²SCAN is typically 20 to 40% too narrow, by our tests, and can be under half the real one."], "on_the_method": {"known_error": "This sort of defect wasn't checked systematically, but donors' levels deeper than 0.1 eV were 0.3 eV from measured ones on average, and anion vacancies' 0.5 eV."}}, "run_times": {"this_property": ["Our DFT code, HSE06 single point with band energies (26 atoms, 32 k-points, bands at 6 k-points): 5.5 min on 32 vCPUs (AMD EPYC).", "Our DFT code, HSE06 single point (26 atoms, 32 k-points): 3.2 min on 32 vCPUs (AMD EPYC).", "Our DFT code, r²SCAN single point with band energies (26 atoms, 40 k-points, bands at 4 k-points): 34 s on 4 vCPUs (AMD EPYC).", "Our DFT code, r²SCAN DFPT Γ-point phonons, permittivity and Born charges with their ground state (26 atoms, 60 k-points, 144-point k-mesh for the density and further k-points of its own for the field's response): 17 s on one H100 GPU.", "pydefect, finite-size charge corrections, 17 runs: 2 to 3 s each on 4 vCPUs (AMD EPYC), summing to 39 s.", "Its runs, timed or not, include those on the perfect crystal, and the semilocal search for the defect's structures."]}}